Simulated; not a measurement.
{"formula": "Pd15PtZn4", "space_group": "P4/mmm", "property": "plasma frequency and Fermi velocity", "method": {"name": "r²SCAN", "program": "The DFT code and BoltzTraP2 26.3.1", "known_error": "In our tests on 28 metals, its plasma frequencies missed the measured ones by 13% in the median and were mostly too high, most of all in the magnets Fe and FeSn, at 1.7 and 2.6 times the measured."}, "notes": ["BoltzTraP2 interpolated the bands from 8575 irreducible k-points. The sums over the Fermi surface are at 300 K, without spin–orbit coupling. The plasma frequency is Drude's, unscreened. All electrons are taken to have one mean free path λ, which isn't calculated. Correlations that make electrons heavier are left out."], "values": {"plasma_frequency_eV": 4.52, "rms_fermi_velocity_1e5_m_per_s": 3.05, "resistivity_times_mean_free_path_1e-16_ohm_m2": 8.9, "lowest_plasma_frequency_eV": 4.04, "highest_plasma_frequency_eV": 4.74, "resistivity_times_mean_free_path_along_best_axis_1e-16_ohm_m2": 8.38, "resistivity_times_mean_free_path_along_worst_axis_1e-16_ohm_m2": 10.2}, "structure": {"cell": {"a": 3.872, "c": 19.478}, "sites": [["Pd", "1a", 0, 0, 0], ["Pd", "2e", 0, 0.5, 0.5], ["Pd", "2g", 0, 0, 0.2018], ["Pd", "2g", 0, 0, 0.4004], ["Pd", "4i", 0, 0.5, 0.1031], ["Pd", "4i", 0, 0.5, 0.301], ["Pt", "1c", 0.5, 0.5, 0], ["Zn", "2h", 0.5, 0.5, 0.2018], ["Zn", "2h", 0.5, 0.5, 0.4004]], "relaxed_in": "r²SCAN", "starting_structure": "a calculated one from the Alexandria database"}, "ground_state": {"method": "r²SCAN", "program": "dft", "energy_above_hull_meV_per_atom": 34, "magnetic_order": "none"}, "notes_on_the_results": {"notes": ["The plasma frequency is 4.74 eV in the ab plane and 4.04 along c, with a root mean square of 4.52. On their own k-mesh, these sums have 1.23 states per eV and atom at the Fermi level.", "The resistivity times λ is 8.38 × 10⁻¹⁶ Ω m² in the ab plane and 10.2 along c, with a harmonic mean of 8.90."]}, "run_times": {"this_property": ["r²SCAN single point with band energies, 37 runs (20 atoms, 144 k-points): from 17 s (bands at 44 k-points) to 2.1 min (bands at 505 k-points) on 16 vCPUs (Intel Xeon), summing to 48 min.", "BoltzTraP2, band interpolation and Boltzmann transport, 5 runs (20 atoms): from 6 s (16 bands, 44 irreducible k-points) to 29 s (18 bands, 1,224 irreducible k-points) on 4 vCPUs (AMD EPYC), summing to 59 s.", "BoltzTraP2, band interpolation and Boltzmann transport, 2 runs (20 atoms, 18 bands): 78 s (3,250 irreducible k-points) and 6.4 min (8,575 irreducible k-points) on 32 vCPUs.", "Together these used 17 vCPU-hours."]}}